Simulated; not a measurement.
{"formula": "Tl2Y2Te3Se", "space_group": "P3m1", "property": "orbital make-up of the electronic states", "method": {"name": "r²SCAN+rVV10, with Löwdin's projections of the states", "program": "our DFT code", "known_error": "In our tests on 61 crystals, our DFT code and VASP agreed within 0.05 eV on a centre and 1 point on a share nine times in ten, but another choice of orbitals often changes a share by 10 to 60% of itself, and typically moves a centre by 0.1 eV, or by 0.3 for an early metal's d and 0.7 for a metal's p."}, "notes": ["Our DFT code projects the states on free atoms' orbitals, made orthogonal by Löwdin's method, and our own script averages over energy, so counts and shares are approximate.", "A shell's centre is the mean energy of the middle 80% of its filled states, over all its element's atoms, and its marks are the means around their 10% and 90% points. Its count includes its share of the bonds, so a formally empty shell has one too.", "Energies are from the valence-band top, and states are counted down to −17 eV. A shell may have gaps between its marks, so its centre is a mean and needn't be a level. Weight in a distant band can pull a mark far out, and the centre too.", "The shares of the highest filled and the lowest empty state are means over any states that are degenerate with them. Those within 0.3 eV can differ, since a flatter band nearby can outweigh that state.", "The rest of the states lies in shells that aren't named, such as most elements' outer s, or in no orbital, as between the atoms. Most metals' empty p shells aren't projected on, so their neighbours' counts and shares take in part of that weight.", "The d shell of Y is wide enough to take in part of the neighbours' states, so its weight in the filled states can be too high.", "These states are calculated without spin–orbit coupling, which would split Se 4p, Te 5p and Tl 6p.", "The remaining notes are on the crystal's structure and ground state.", "Without spin–orbit coupling, a narrow gap in r²SCAN+rVV10 of a compound of Sb, Te, Hg or Tl can be too wide as well as too narrow.", "With spin–orbit coupling a gap in r²SCAN+rVV10 is usually too narrow, so it needn't be nearer the real one than the gap without."], "values": {"filled_shells": {"Tl 6s": {"electrons_per_atom": 1.9, "centre_eV": -5.28, "lower_mark_eV": -6.4, "upper_mark_eV": -1.7}, "Tl 6p": {"electrons_per_atom": 1.0, "centre_eV": null, "lower_mark_eV": null, "upper_mark_eV": -2.0}, "Y 4d": {"electrons_per_atom": 1.8, "centre_eV": null, "lower_mark_eV": null, "upper_mark_eV": -1.6}, "Te 5s": {"electrons_per_atom": 1.7, "centre_eV": -10.97, "lower_mark_eV": -11.7, "upper_mark_eV": -9.6}, "Te 5p": {"electrons_per_atom": 4.6, "centre_eV": -2.43, "lower_mark_eV": -4.3, "upper_mark_eV": -1.3}, "Se 4p": {"electrons_per_atom": 4.7, "centre_eV": -2.98, "lower_mark_eV": -4.4, "upper_mark_eV": -1.7}}, "shares_within_0.3_eV_of_the_valence_band_top_percent": {"Te 5p": 58, "Tl 6s": 21, "Se 4p": 15, "Y 4d": 2, "Tl 6p": 2, "Te 5s": 1, "the rest": 2}, "shares_within_0.3_eV_of_the_conduction_band_bottom_percent": {"Y 4d": 64, "Tl 6p": 17, "Te 5p": 6, "Se 4p": 3, "Te 5s": 1, "the rest": 9}, "shares_of_the_highest_filled_state_percent": {"Te 5p": 59, "Tl 6s": 22, "Se 4p": 16, "Te 5s": 1, "the rest": 1}, "shares_of_the_lowest_empty_state_percent": {"Y 4d": 82, "Te 5p": 7, "Tl 6p": 1, "the rest": 8}}, "structure": {"cell": {"a": 4.323, "c": 16.154}, "sites": [["Tl", "1a", 0, 0, 0], ["Tl", "1b", "1/3", "2/3", 0.4872], ["Y", "1c", "2/3", "1/3", 0.231], ["Y", "1c", "2/3", "1/3", 0.7451], ["Te", "1a", 0, 0, 0.3436], ["Te", "1a", 0, 0, 0.6352], ["Te", "1b", "1/3", "2/3", 0.8565], ["Se", "1b", "1/3", "2/3", 0.1401]], "relaxed_in": "r²SCAN+rVV10", "starting_structure": "a calculated one from the Open Quantum Materials Database"}, "ground_state": {"method": "r²SCAN+rVV10", "program": "our DFT code", "energy_above_hull_meV_per_atom": 15, "magnetic_order": "none"}, "notes_on_the_results": {"notes": ["Part of Tl 6p lies far down, among the s bands, which pull its lower mark down to −11.4 eV, and can pull its centre too, which comes out at −4.63 eV, so neither is given as a value.", "Part of Y 4d lies far down, among the s bands, which pull its lower mark down to −9.8 eV, and can pull its centre too, which comes out at −3.18 eV, so neither is given as a value."]}, "run_times": {"this_property": ["Our DFT code, r²SCAN+rVV10 single point with density of states (8 atoms, 147 k-points, 900-point k-mesh for the density of states): 66 s on 16 vCPUs (Intel Xeon)."]}}